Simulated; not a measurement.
{"formula": "Sr4V3O10", "space_group": "Immm", "property": "a calculation that gave no result", "of": {"calculation": "a search for hops corrected by DFT", "settings": {"ion": "O", "by": "vacancy", "directions": 1}}, "method": {"name": "a search for hops corrected by DFT, for the crystal as relaxed in r²SCAN+U (U = 1 eV on V)", "program": "UPET 0.3.1, and the DFT code"}, "notes": ["Those differ slightly, which adds to the error of any difference between the runs, and can by itself fail a check.", "The remaining notes are on the crystal's structure and ground state.", "r²SCAN+U can choose the wrong magnetic order, or give one to a crystal that really has none.", "A U can give moments to a compound with one d electron that really has none, as it does the metal SrVO₃, and VO₂, whose ions really pair.", "With a U, an order of the d orbitals can distort a crystal far more than it really does."], "caution": "The crystal's structure or ground state is in some doubt; see the notes after the results.", "structure": {"cell": {"a": 3.845, "b": 3.898, "c": 27.657}, "sites": [["Sr", "4i", 0, 0, 0.2988], ["Sr", "4i", 0, 0, 0.4307], ["V", "2a", 0, 0, 0], ["V", "4i", 0, 0, 0.1389], ["O", "2b", 0, 0.5, 0.5], ["O", "2d", 0.5, 0, 0.5], ["O", "4i", 0, 0, 0.0718], ["O", "4i", 0, 0, 0.2078], ["O", "4j", 0.5, 0, 0.1389], ["O", "4j", 0.5, 0, 0.3609]], "relaxed_in": "r²SCAN+U (U = 1 eV on V)", "starting_structure": "a calculated one from the Materials Project"}, "ground_state": {"method": "r²SCAN+U", "program": "dft", "energy_above_hull_meV_per_atom": 10, "magnetic_order": "antiferromagnetic", "kind_of_order_is_decided_in_this_method": false}, "notes_on_the_results": {"notes": ["No barrier is given for O by vacancies, since two of the vacancy's supercells ended in different magnetic states, with net moments of 2.0 and 0.0 μB. The search ran in the learned potential PET-OMat, in a supercell of 102 atoms that repeats every 7.8 Å, with the crystal's lattice held. The vacancy is neutral, since the crystal is a metal. In PET-OMat the perfect supercell is slightly unstable: relaxed from small random shifts, its atoms end up to 0.10 Å from their sites, and its energy falls by 3.9 meV per atom, or 0.39 eV in all. The hops are those of the distorted supercell, with one of each kind standing for the rest. As the potential relaxes it in this supercell, without DFT, the vacancy is lowest at O3. It is 0.21 eV higher at O1, 0.30 eV higher at O2, 0.58 eV higher at O5 and 0.70 eV higher at O6. In r²SCAN+U, O3 is the lowest, and O1 is 0.03 eV higher and O2 is 0.36 eV higher. Energies are counted from the vacancy's lowest form, and the potential's values, in the same supercell, are in brackets. Those values and all of the potential's other figures below come from structures that the potential relaxed and DFT didn't. The vacancy's hops calculated in r²SCAN+U are one from O3 to O1, of 2.76 Å in the ac plane, with its saddle at 0.30 eV (0.60); one from O1 to O2, of 2.74 Å along ⟨110⟩, at 0.72 eV (0.82). The potential's own energies, on structures that it relaxed and DFT didn't, give 0.60 eV in this supercell. Taken as they stand, DFT's give a path along a at 0.30 eV. That figure fails a check, so it may be far off, and doesn't count as a value. In the supercell the potential has 0.60 eV for the saddle that limits its own easiest path, and on the same structures, with no atom moved, a second potential, MACE-MPA-0, has 0.49 eV.", "The remaining notes are on the crystal's structure and ground state.", "The crystal's structure is within 0.1 Å of space group I4/mmm.", "The crystal's relaxation began in space group I4/mmm with 17 atoms in the primitive cell, and didn't keep that symmetry.", "The magnetic order is undecided, since the states that were compared may fill their orbitals differently.", "The crystal comes out as a metal with its U, which suits insulators: a U favours moments, and an order of charges or orbitals that would open a gap can be missed."]}, "run_times": {"this_calculation": ["The learned potential PET-OMat, relaxations and nudged elastic bands for a vacancy's hops, then single points of the smaller cell in MACE-MPA-0 (101 atoms, at least 23 paths, minima and saddles relaxed again with 203 atoms): 25 min on 16 vCPUs (Intel Xeon).", "The learned potential PET-OMat, finite-difference Hessian to precondition DFT's steps, 5 runs (101 atoms): 70 to 96 s each on 4 vCPUs, summing to 7.3 min.", "r²SCAN+U single point, 13 runs (101 atoms, 48 k-points, spin-polarised): 13 to 50 min each on 16 vCPUs (AMD EPYC), summing to 5.2 h.", "r²SCAN+U single point (101 atoms, 48 k-points, spin-polarised): 20 min on 32 vCPUs (AMD EPYC).", "r²SCAN+U single point, 9 runs (101 atoms, 48 k-points, spin-polarised): 18 to 29 min each on 32 vCPUs (AMD EPYC), summing to 3.6 h.", "Together these used 217 vCPU-hours."]}}